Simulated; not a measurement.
{"formula": "Li2GeF6", "space_group": "P321", "property": "large polarons", "method": {"name": "r²SCAN, by Fröhlich's model and Feynman's solution of it, from the band masses, the Born charges and the vibrations at Γ", "program": "dft", "known_error": "In our tests on six simple semiconductors and halides, the electrons' coupling lay within 20% of the value that follows from measurements in five (listed by Devreese, arXiv:cond-mat/0004497) and was half of it in CuCl (whose measured phonon we took from memory), and holes, edges of d or f bands and compounds of Pb, Bi or Po weren't tested."}, "notes": ["Masses are in electron masses, at the polar phonons' energy from each band edge, and α is the Fröhlich coupling. The model leaves out short-range forces, which can trap a carrier whatever its α.", "The remaining notes are on the crystal's structure and ground state.", "The gap of a halide in r²SCAN is typically 25 to 35% too narrow, by our tests."], "structure": {"cell": {"a": 8.371, "c": 4.566}, "sites": [["Li", "3e", 0.3664, 0, 0], ["Li", "3f", 0.7012, 0, 0.5], ["Ge", "1a", 0, 0, 0], ["Ge", "2d", "1/3", "2/3", 0.4908], ["F", "6g", 0.0968, 0.2053, 0.2216], ["F", "6g", 0.1288, 0.5788, 0.2676], ["F", "6g", 0.2235, 0.4611, 0.7132]], "relaxed_in": "r²SCAN", "starting_structure": "a measured one from the Crystallography Open Database"}, "values": {"electron_frohlich_coupling": 4.35, "electron_polaron_binding_meV": 307, "electron_polaron_mass_m_e": 2.4, "hole_frohlich_coupling": null, "hole_polaron_binding_meV": null, "hole_polaron_mass_m_e": null, "mean_longitudinal_polar_phonon_meV": 66}, "ground_state": {"method": "r²SCAN", "program": "dft", "energy_above_hull_meV_per_atom": 0, "magnetic_order": "none"}, "notes_on_the_results": {"notes": ["ε∞ is 2.04 and ε₀ is 6.30, and 1/ε∞ − 1/ε₀, as a mean over directions, is 0.332. The longitudinal polar modes that screen most lie between 51 and 85 meV.", "Electrons, at Γ: the conductivity mass is 0.82, and α uses ⟨√m⟩² = 0.82. Summed over the polar modes, α is 4.35, and with a mean phonon of 66 meV the length √(ħ/2mω) is 8.4 Å. The polaron is bound by 307 meV, and its mass is 2.4.", "Holes, at Γ: their bands are flat in some direction, so they have no mass, and the model doesn't apply."]}, "run_times": {"this_property": ["r²SCAN DFPT Γ-point phonons, permittivity and Born charges with their ground state (27 atoms, 36 k-points, further k-points of its own for the field's response): 5 s on one H100 GPU.", "r²SCAN single point with band energies (27 atoms, 36 k-points, bands at 56 k-points): 10 s on 16 vCPUs (AMD EPYC).", "r²SCAN single point with band energies, 2 runs (27 atoms, 36 k-points, bands at 24 k-points): 18 to 21 s each on 4 vCPUs (AMD EPYC).", "Together these used 5.3 vCPU-minutes and 5 s of an H100."]}}